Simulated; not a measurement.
{"formula": "Na2GeO3", "space_group": "Cmc2_1", "property": "infrared spectrum", "method": {"name": "r²SCAN, from the harmonic vibrations at Γ and the Born charges", "program": "dft", "known_error": "In our tests of r²SCAN on 200 measured infrared and Raman lines of 41 crystals, half of the frequencies were within 1.6% and nine in ten within 7%, soft ones worst, but no intensity was compared with a measurement."}, "notes": ["By symmetry, the optical modes are 8A2, seen in Raman spectra alone; and 9A1 + 7B1 + 9B2, seen in both Raman and infrared spectra.", "Only a few kinds of bond are examined in naming a mode's motion, so it may also stretch others.", "The lines are at their harmonic, transverse frequencies. Stability away from Γ wasn't calculated. Intensities are areas, averaged over directions and for a mole of the formula as it's written. A relative one has the largest as 100, and is null where symmetry forbids the line. Brackets give the direction of the field that is absorbed. Only the main shares of the kinetic energy are given.", "The remaining notes are on the crystal's structure and ground state.", "The gap in r²SCAN is typically 20 to 30% too narrow, by our tests."], "caution": "Some of these results are doubtful; see the notes after them.", "values": {"infrared_active_lines": 25, "strongest_line_cm-1": 799, "its_intensity_km_per_mol": 429, "total_intensity_km_per_mol": 2270, "highest_polar_longitudinal_frequency_cm-1": 868, "lines": [{"frequency_cm-1": 136, "symmetry": "A2", "relative_intensity": null, "raman_active": true, "kinetic_energy": "O 38%, Na 36%, Ge 26%"}, {"frequency_cm-1": 150, "symmetry": "A1 (∥ c)", "relative_intensity": 0, "raman_active": true, "kinetic_energy": "Na 43%, Ge 30%, O 28%"}, {"frequency_cm-1": 176, "symmetry": "B1 (∥ a)", "relative_intensity": 0, "raman_active": true, "kinetic_energy": "Na 95%"}, {"frequency_cm-1": 176, "symmetry": "A1 (∥ c)", "relative_intensity": 19, "raman_active": true, "kinetic_energy": "Na 68%, Ge 22%"}, {"frequency_cm-1": 177, "symmetry": "A2", "relative_intensity": null, "raman_active": true, "kinetic_energy": "Na 70%, Ge 20%"}, {"frequency_cm-1": 183, "symmetry": "B2 (∥ b)", "relative_intensity": 0, "raman_active": true, "kinetic_energy": "Na 76%"}, {"frequency_cm-1": 188, "symmetry": "A2", "relative_intensity": null, "raman_active": true, "kinetic_energy": "Na 86%"}, {"frequency_cm-1": 199, "symmetry": "A2", "relative_intensity": null, "raman_active": true, "kinetic_energy": "O 73%, Na 17%"}, {"frequency_cm-1": 200, "symmetry": "B1 (∥ a)", "relative_intensity": 2, "raman_active": true, "kinetic_energy": "O 64%, Na 31%"}, {"frequency_cm-1": 213, "symmetry": "B2 (∥ b)", "relative_intensity": 0, "raman_active": true, "kinetic_energy": "Na 56%, Ge 29%, O 15%"}, {"frequency_cm-1": 221, "symmetry": "B2 (∥ b)", "relative_intensity": 12, "raman_active": true, "kinetic_energy": "Na 79%"}, {"frequency_cm-1": 230, "symmetry": "A1 (∥ c)", "relative_intensity": 0, "raman_active": true, "kinetic_energy": "Na 83%"}, {"frequency_cm-1": 240, "symmetry": "A2", "relative_intensity": null, "raman_active": true, "kinetic_energy": "Na 69%, O 27%"}, {"frequency_cm-1": 246, "symmetry": "B2 (∥ b)", "relative_intensity": 5, "raman_active": true, "kinetic_energy": "Na 43%, O 36%, Ge 22%"}, {"frequency_cm-1": 246, "symmetry": "B1 (∥ a)", "relative_intensity": 6, "raman_active": true, "kinetic_energy": "Na 89%"}, {"frequency_cm-1": 256, "symmetry": "B1 (∥ a)", "relative_intensity": 12, "raman_active": true, "kinetic_energy": "O 60%, Na 37%"}, {"frequency_cm-1": 258, "symmetry": "A1 (∥ c)", "relative_intensity": 4, "raman_active": true, "kinetic_energy": "Na 73%, O 16%"}, {"frequency_cm-1": 277, "symmetry": "B1 (∥ a)", "relative_intensity": 12, "raman_active": true, "kinetic_energy": "O 75%, Na 21%"}, {"frequency_cm-1": 292, "symmetry": "A1 (∥ c)", "relative_intensity": 69, "raman_active": true, "kinetic_energy": "O 65%, Ge 31%"}, {"frequency_cm-1": 311, "symmetry": "A2", "relative_intensity": null, "raman_active": true, "kinetic_energy": "O 67%, Na 19%"}, {"frequency_cm-1": 330, "symmetry": "A2", "relative_intensity": null, "raman_active": true, "kinetic_energy": "O 95%"}, {"frequency_cm-1": 344, "symmetry": "B2 (∥ b)", "relative_intensity": 44, "raman_active": true, "kinetic_energy": "O 78%, Na 16%"}, {"frequency_cm-1": 359, "symmetry": "B2 (∥ b)", "relative_intensity": 0, "raman_active": true, "kinetic_energy": "O 59%, Ge 39%"}, {"frequency_cm-1": 381, "symmetry": "A1 (∥ c)", "relative_intensity": 0, "raman_active": true, "kinetic_energy": "O 83%, Ge 16%"}, {"frequency_cm-1": 396, "symmetry": "B1 (∥ a)", "relative_intensity": 25, "raman_active": true, "kinetic_energy": "O 83%, Ge 17%"}, {"frequency_cm-1": 462, "symmetry": "A1 (∥ c)", "relative_intensity": 39, "raman_active": true, "kinetic_energy": "O 78%, Ge 22%", "motion": "stretches Ge–O"}, {"frequency_cm-1": 551, "symmetry": "B2 (∥ b)", "relative_intensity": 23, "raman_active": true, "kinetic_energy": "O 81%, Ge 19%", "motion": "stretches Ge–O"}, {"frequency_cm-1": 705, "symmetry": "A1 (∥ c)", "relative_intensity": 66, "raman_active": true, "kinetic_energy": "O 94%", "motion": "stretches Ge–O"}, {"frequency_cm-1": 734, "symmetry": "B2 (∥ b)", "relative_intensity": 87, "raman_active": true, "kinetic_energy": "O 86%", "motion": "stretches Ge–O"}, {"frequency_cm-1": 799, "symmetry": "B2 (∥ b)", "relative_intensity": 1, "raman_active": true, "kinetic_energy": "O 100%", "motion": "stretches Ge–O"}, {"frequency_cm-1": 799, "symmetry": "B1 (∥ a)", "relative_intensity": 100, "raman_active": true, "kinetic_energy": "O 78%, Ge 22%", "motion": "stretches Ge–O"}, {"frequency_cm-1": 801, "symmetry": "A2", "relative_intensity": null, "raman_active": true, "kinetic_energy": "O 78%, Ge 22%", "motion": "stretches Ge–O"}, {"frequency_cm-1": 803, "symmetry": "A1 (∥ c)", "relative_intensity": 2, "raman_active": true, "kinetic_energy": "O 91%", "motion": "stretches Ge–O"}]}, "structure": {"cell": {"a": 10.85, "b": 6.219, "c": 4.888}, "sites": [["Na", "8b", 0.1676, 0.161, 0], ["Ge", "4a", 0, 0.3358, 0.4626], ["O", "4a", 0, 0.3946, 0.0975], ["O", "8b", 0.1367, 0.2039, 0.5235]], "relaxed_in": "r²SCAN", "starting_structure": "a measured one from the Crystallography Open Database"}, "ground_state": {"method": "r²SCAN", "program": "dft", "energy_above_hull_meV_per_atom": 0, "magnetic_order": "none"}, "notes_on_the_results": {"notes": ["The second strongest line, at 734 cm⁻¹, is 87% as strong as the strongest, so a small error could make them change places.", "The Born charges, as means over directions and each element's atoms, are 1.04 for Na, 2.88 for Ge and −1.65 for O. A line's dipole needn't follow from the mean Born charges, since their principal values run from −2.87 to −1.04 for O."]}, "run_times": {"this_property": ["r²SCAN DFPT Γ-point phonons, permittivity and Born charges with their ground state (12 atoms, 75 k-points, further k-points of its own for the field's response): 25 s on 16 vCPUs (AMD EPYC)."]}}